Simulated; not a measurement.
{"title": "Electromigration: the electrons' wind on dissolved Pt as it jumps into a vacancy of Au", "method": "Plane-wave PAW DFT, at 570 eV with a Fermi–Dirac smearing of 0.1 eV and no spin–orbit coupling, in a cell of 64 sites at the cold lattice. r²SCAN relaxed this named jump's ends, from shaken starts, and its path, by a nudged elastic band of five images, and searched its start and top for lower electronic states. Other routes through the crystal weren't searched here. On a spline through that band, and with no further relaxation, 11 images (half of them by symmetry) gave self-consistent Hamiltonians on 4×4×4 k-points, which the program projected on s, p and d orbitals on 2×2×2. The highest energy is that of a parabola through the top three. The wind is from our own script, and not from that program. It sets each Hamiltonian into the infinite crystal, solves for the scattered waves at the Fermi level (broadened by 0.06 eV) to all orders, fills them as a current would with one relaxation time for all, and sums their work on the atom and its yielding neighbours. Between images it interpolates the Hamiltonians by a cubic, and takes more points of that wherever the force peaks. PBEsol, RPBE and LAK take the same path, scaled to each one's own volume of the crystal, and start from the same spin state. This is a jump in the bulk, whereas atoms in a thin line mostly move along its boundaries and faces. LAK's energies aren't given.", "our tests": "From cells of 64 sites to ones of 108 or 125, r²SCAN's K changed by 1 to 11% for the own atoms of Al, Cu and Mo, by 9 µΩ·cm (over half of a value near zero) for Rh's, and by 40% for Ni in NiAl. From about 100 sites to twice as many, it changed by 7% for that jump and by 4% for one of Al in CuAl2. Twice as many images changed it by 2% or less for Mn in Cu and Nb in Al3Nb, by 3 and 12 µΩ·cm (17% and nearly all, of values near zero) for Ir in IrAl and Rh in RhSi, and by 6 to 48% for Co in Cu, Rh, Ir, W and Co2Si, whose electronic state seems to switch on the way. A band of 11 images changed it by at most 5% in five crooked jumps, and twice the broadening raised Mo's by 11%. On unrelaxed jumps in PBEsol, a rough second route through the program's own linear response gave the force at the top within about 15% in Cu and Al and 35% in Mo. The single relaxation time is untested, and matters most where electrons and holes nearly cancel.", "lab check": "This method missed its lab check. Against 14 firmly measured effective charges times resistivities, nearly all in noble or simple metals, the main method had the wrong sign in 1 (sodium, whose cold cell distorted), and erred by a factor of 1.7 on average, with a wrong sign counted as tenfold. Against 14 less certain ones it had the wrong sign in 4, and the factor was 3.3. In transition metals its sign was wrong in 3 of 4. Most measurements include the direct force, and laboratories differ severalfold. We found none for Ru, Mo, Rh, Ir, W or a compound.", "host": {"formula": "Au", "structure": "fcc", "space group": "Fm-3m (225)", "a, b and c in r²SCAN, Å": [4.124, 4.124, 4.124]}, "jump": {"sites": "from the Au site to another", "length, Å": 2.92, "in units of a, b and c": [0.0, 0.5, 0.5]}, "result": {"about": "K is the current's work over the whole jump, divided by the jump's length, the charge e and the current density. It's negative where the atom is pushed along the electrons' flow, towards the anode, and K over the metal's resistivity is the wind's part of this jump's effective charge Z*. The field's direct force isn't in it. An element's measured Z* combines all the jumps that carry it through the crystal, and a solute's also has the flow of vacancies around it.", "the wind's coefficient K, in µΩ·cm, for a current along the jump": {"r²SCAN": -141, "PBEsol": -138, "RPBE": -149, "LAK": -151}, "K with the Fermi level 0.05 eV lower and higher, in r²SCAN": [-143, -139], "direction": "As calculated, with the current along the jump, the wind pushes it along the electrons' flow in each method, and their range is 9% of their mean.", "the size of its mean force at 10 MA/cm², in r²SCAN, eV/µm": 0.14, "the highest energy over the start, with no current, eV": {"r²SCAN": 0.98, "PBEsol": 1.18, "RPBE": 0.91}, "rates": {"about": "The common logarithm of (kT/h) exp(−E/kT), per second, for this jump once the vacancy is there, with the highest energy as E. The prefactor is assumed, so it may be a power of ten or two off. In our tests, larger cells changed such barriers by up to 7%, or by up to about 2.5 powers of ten at 105 °C.", "105 °C": {"r²SCAN": -0.2, "PBEsol": -2.8, "RPBE": 0.8}, "400 °C": {"r²SCAN": 5.8, "PBEsol": 4.3, "RPBE": 6.3}}}, "along the path, in r²SCAN": {"the atom's progress along the jump at each image, Å": [-0.02, 0.14, 0.39, 0.73, 1.1, 1.45, 1.81, 2.18, 2.52, 2.77, 2.93], "energy at each image, eV": [0.0, 0.07, 0.27, 0.61, 0.89, 0.98, 0.89, 0.61, 0.27, 0.07, 0.0], "K in each stretch between images, µΩ·cm": [-56, -84, -122, -168, -202, -203, -168, -122, -84, -56], "its nearest atoms in r²SCAN, Å": {"at the start": ["4 Au at 2.84", "7 Au at 2.89"], "at the top": ["4 Au at 2.68", "2 Au at 2.99", "2 Au at 3.00"]}, "the whole defect's resistivity, µΩ·cm per at.%": {"by our script, with Ziman's formula, along the jump": {"at the start": 2.63, "at the middle image": 5.07}, "at the start, as a mean over directions": {"by that formula": 2.73, "by the program's own solver, in r²SCAN": 2.67}}}, "series": ["The electrons' wind on dissolved Pt in conductors for wiring", "The electrons' wind on atoms that jump 2.92 Å into a vacancy of Au"], "structures, in r²SCAN": {"crystal": {"primitive vectors, Å": [[0.0, 2.0622, 2.0622], [2.0622, 0.0, 2.0622], [2.0622, 2.0622, 0.0]], "atoms, Å": ["Au 0 0 0"], "supercell, in primitive vectors": [[4, 0, 0], [0, 4, 0], [0, 0, 4]]}, "the jump's two sites, Å": [[0.0, 0.0, 0.0], [0.0, 2.0622, 2.0622]], "the atom and its nearest at the start, from its first site": ["Pt -0.003 -0.014 -0.013", "Au -1.958 0.058 2.046", "Au -1.963 2.044 0.058", "Au 1.958 2.043 0.058", "Au 1.96 0.059 2.044", "Au -2.052 0.001 -2.048", "Au 2.05 -2.044 0.002", "Au -2.051 -2.051 0.003", "Au 2.048 0.005 -2.048", "Au 0.001 -2.041 2.046", "Au -0.003 2.046 -2.042", "Au 0 -2.059 -2.06", "Au -4.109 0.005 0.009", "Au 4.107 0.011 0.008", "Au 0 4.106 0.042", "Au 0.001 0.041 4.108", "Au -0.001 -4.137 -0.002", "Au 0 -0.001 -4.138"], "the atom and its nearest at the top, from its first site": ["Pt 0 1.031 1.031", "Au 2.245 2.063 -0.003", "Au -2.244 0 2.065", "Au 2.241 -0.005 2.068", "Au -2.242 2.068 -0.006", "Au 0.004 3.891 0.171", "Au -0.004 -1.829 1.891", "Au 0.007 1.897 -1.839", "Au -0.007 0.165 3.902", "Au -2.072 -0.009 -2.011", "Au 2.072 2.071 4.073", "Au -2.077 -2.008 -0.013", "Au 2.077 4.07 2.076", "Au -2.076 4.071 2.074", "Au 2.075 -2.009 -0.012", "Au -2.078 2.073 4.07", "Au 2.078 -0.011 -2.008", "Au -0.001 4.044 4.045", "Au 0.001 -1.982 -1.983"]}, "run_times": ["r²SCAN relaxation of the perfect crystal (1 atoms): 6 s on 8 vCPUs (AMD EPYC).", "r²SCAN relaxations and nudged elastic band in the DFT code (63 atoms): 3,397 s on 16 vCPUs (Intel Xeon 6975P-C).", "r²SCAN single points along a jump, with their models in local orbitals, in the DFT code (63 atoms): 1,191 s on 16 vCPUs (Intel Xeon 6975P-C).", "PBEsol stresses of the perfect crystal, for its volume, in the DFT code (1 atoms): 8 s on 8 vCPUs (AMD EPYC).", "PBEsol single points along a jump, with their models in local orbitals, in the DFT code (63 atoms): 809 s on 16 vCPUs (AMD EPYC).", "RPBE stresses of the perfect crystal, for its volume, in the DFT code (1 atoms): 7 s on 8 vCPUs (AMD EPYC).", "RPBE single points along a jump, with their models in local orbitals, in the DFT code (63 atoms): 641 s on 16 vCPUs (AMD EPYC).", "LAK stresses of the perfect crystal, for its volume, in the DFT code (1 atoms): 8 s on 8 vCPUs (AMD EPYC).", "LAK single points along a jump, with their models in local orbitals, in the DFT code (63 atoms): 596 s on 16 vCPUs (AMD EPYC).", "r²SCAN residual resistivity in the DFT code (63 atoms): 140 s on 16 vCPUs (Intel Xeon)."]}